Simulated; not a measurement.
{"formula": "Bi2Se3", "space_group": "R-3m", "property": "a dopant's or impurity's charge states, levels and formation energy", "of": {"defect": "interstitial Mn"}, "series": ["Guests between the atoms in Bi2Se3 (R-3m)", "Mn between the atoms in different crystals"], "results": {"r²SCAN+rVV10": {"method": {"name": "r²SCAN+rVV10 supercell at one k-point, searched from several starting structures in PBEsol, corrected for its size, and set against HSE06's band edges, with the energies of the states that are stable or nearly so from a larger supercell of 95 atoms at four k-points", "program": "VASP 6.6.1 for the supercells and the alignment of the band edges, and our DFT code for the host's permittivities, gap in HSE06 and competing phases, with our own scripts for the search, the relaxations and the size correction", "known_error": "As it's run here, against 10 measured levels of interstitials (all in Si or Ge), this method was 0.08 eV off on average, or 7% of the gap (18% at worst), where guessing mid-gap is 27% off. Any that it didn't find in the gap (2) count as at its edge. That passed our mark. For impurities of all sorts it missed our pass mark in Ge, since it lacked over a fifth of the levels and it often mistook the change from one guest to another: 29 levels were 24% of the gap off on average, and mostly too high. The tests of the method as it's run here weren't blind: the calculation, and our rules for which values count, were refined after results on those cases had been seen, though nothing was fitted to them. Formation energies were checked only for 8 interstitial 3d metals in Si, and were 0.43 eV (16%) from measured ones on average, and mostly too low.", "formation_energies": "They are VASP's, all lowered by 0.02 eV, which is our DFT code's difference from it on single points at a charge of +2, each with its own elements. That is because VASP's PAW files here are lighter."}, "values": {"host_band_gap_in_HSE06_eV": 0.81, "stable_charges": [2, 1], "further_charges_may_be_stable": true, "transition_levels": [{"charges": "+2/+1", "above_valence_band_eV": null, "below_conduction_band_eV": null}], "formation_energy_with_fermi_level_at_valence_band_top_eV": {"+3": -0.47, "+2": -0.71, "+1": null}, "formation_energy_with_fermi_level_in_mid_gap_eV": 0.1, "growth_for_these_energies": {"favours_the_defect": "most", "chemical_potentials_from_elements_at_0_K_eV": {"Mn": -1.26}, "in_equilibrium_with": ["elemental Bi", "solid MnSe from the Materials Project"]}, "unpaired_electrons": {"+2": 5}}, "bader_charges": {"method": "Bader's partition of r²SCAN+rVV10's density in our DFT code, on VASP's structures and spins, in units of e. They are usually much smaller than formal charges.", "by_the_cell's_charge": {"+2": {"guest": 1.18, "nearest_neighbours": [{"element": "Se", "count": 6, "mean_charge": -0.75, "in_the_perfect_crystal": -0.66}]}}}, "second_code": {"method": "Our DFT code repeated the stable states in r²SCAN+rVV10 as single points on VASP's structures and spins, with its own PAW files and its own energies of the elements. It then searched each for a lower electronic state, with the spin free and the atoms held. The structures, the band edges, any change in a larger supercell and any hydrogen-like estimate are taken from the first calculation, so those aren't checked.", "formation_energy_from_the_elements_in_mid_gap": {"VASP_eV": -1.14, "dft_eV": -1.16, "difference_as_percent": -1.5}, "search_by_charge": {"+2": "It found no state more than 0.05 eV lower."}}}, "HSE06": {"method": {"name": "HSE06 supercell at one k-point, with the atoms relaxed from where r²SCAN+rVV10 left them after a search in PBEsol, and corrected for its size, with r²SCAN+rVV10's changes of energy in a larger supercell of 95 atoms at four k-points", "program": "Our DFT code, after the semilocal runs in VASP 6.6.1, with our own scripts for the search, the relaxations and the size correction", "known_error": "As it's run here, against 9 measured levels of interstitials (all in Si or Ge), this method was 0.13 eV off on average, or 12% of the gap (28% at worst), where guessing mid-gap is 26% off. Any that it didn't find in the gap (2) count as at its edge. That missed our pass mark, since it lacked over a fifth of the levels. It gave no value for 1 more. For impurities of all sorts it missed our pass mark in Ge, since it lacked over a fifth of the levels and it often mistook the change from one guest to another: 30 levels were 24% of the gap off on average, and mostly too high. The tests of the method as it's run here weren't blind: the calculation, and our rules for which values count, were refined after results on those cases had been seen, though nothing was fitted to them."}, "values": {"host_band_gap_eV": 0.84, "stable_charges": null, "transition_levels": [{"charges": "+2/+1", "above_valence_band_eV": null, "below_conduction_band_eV": null}, {"charges": "+1/0", "above_valence_band_eV": null, "below_conduction_band_eV": null}]}}, "DD-RSH-CAM": {"method": {"name": "DD-RSH-CAM supercell at one k-point, with the atoms relaxed from where r²SCAN+rVV10 left them after a search in PBEsol, and corrected for its size, with r²SCAN+rVV10's changes of energy in a larger supercell of 95 atoms at four k-points", "program": "Our DFT code, after the semilocal runs in VASP 6.6.1, with our own scripts for the search, the relaxations and the size correction", "known_error": "As it's run here, against 9 measured levels of interstitials (all in Si or Ge), this method was 0.23 eV off on average, or 20% of the gap (54% at worst), and mostly too high, where guessing mid-gap is 26% off. Any that it didn't find in the gap (2) count as at its edge. That missed our pass mark, since it lacked over a fifth of the levels. It gave no value for 1 more. For impurities of all sorts it missed our pass mark in Ge, since it lacked over a fifth of the levels and it often mistook the change from one guest to another: 30 levels were 23% of the gap off on average, and mostly too high. The tests of the method as it's run here weren't blind: the calculation, and our rules for which values count, were refined after results on those cases had been seen, though nothing was fitted to them."}, "values": {"host_band_gap_eV": 0.75, "stable_charges": null, "transition_levels": [{"charges": "+2/+1", "above_valence_band_eV": null, "below_conduction_band_eV": null}, {"charges": "+1/0", "above_valence_band_eV": null, "below_conduction_band_eV": null}]}}}, "formation_energy_from_the_elements_in_mid_gap": {"about": "The guest comes from its element at 0 K, and any atom that it replaces returns to its own, so no compound limits their chemical potentials. The Fermi level is in the middle of HSE06's gap, and each method has its own lowest charge there. The elements have r²SCAN's structures and magnetic orders in each method, but for weak moments and moves worth under 0.05 eV, and any change that r²SCAN found in a larger supercell is added in each. Unless it's noted otherwise, the r²SCAN and rev-vdW-DF2 values are VASP's, shifted by our DFT code's difference from it on single points in r²SCAN. The HSE06 value comes from the same code and supercells as its levels, with no dispersion forces. The rev-vdW-DF2 value comes from single points in VASP on r²SCAN's structures and spins, at each charge within 0.5 eV of the lowest in r²SCAN. HSE06's and rev-vdW-DF2's formation energies haven't been checked against measurements.", "r²SCAN+rVV10": {"program": "VASP, shifted towards our DFT code", "charge": 2, "energy_eV": -1.16}, "HSE06": {"no_value": "It isn't settled in this method."}, "rev-vdW-DF2": {"program": "VASP, shifted towards our DFT code", "charge": 2, "energy_eV": -0.38}, "agreement": {"on_the_sign": "they agree", "spread_eV": 0.78, "spread_as_percent_of_the_mean_size": 101}}, "explaining_quantities": {"about": "These are for the first supercell, and the charges that came out stable, except those whose energy is only an estimate. Each functional relaxes from the last one's structure, and stops once it's predicted to gain under 8 meV more (16 in r²SCAN, after its first step), so distances may be a few hundredths of an Å off its own minimum, or still the last one's. One k-point can split bonds that should be equal, by as much as 6% for a soft centre in a narrow gap, and so a splitting of that size doesn't show a real distortion. A guest's move off its site may be false too. Orbitals are Kohn–Sham ones at the supercell's one k-point, which misses the band edges, and count from that functional's own valence-band top with no correction for the cell's charge, so they aren't transition levels. The nearest atoms needn't all be bonded.", "host_band_edges_on_r²SCAN+rVV10's_structure_with_the_mean_potentials_aligned": {"r²SCAN+rVV10": {"valence_band_top_eV": 0.0, "conduction_band_bottom_eV": 0.59}, "HSE06": {"valence_band_top_eV": -0.17, "conduction_band_bottom_eV": 0.64}}, "host_static_permittivity_in_r²SCAN_principal_values": [14.5, 81.7, 81.7], "r²SCAN+rVV10": {"moments_and_shares": "within VASP's atomic spheres", "by_charge": {"+2": {"nearest_atoms_Å": {"Se": [2.69, 2.69, 2.7, 2.71, 2.71, 2.71], "Bi": [3.29, 3.3]}, "largest_move_of_a_host_atom_Å": 0.34, "the_cell's_moment_μB": 5, "moment_on_the_guest_μB": 4.35, "highest_filled_orbital": {"eV": -0.29, "percent_on_the_guest": 8}, "lowest_empty_orbital": {"eV": 1.09, "percent_on_the_guest": 4}}}}, "HSE06": {"moments_and_shares": "Hirshfeld's and Voronoi's, in our DFT code", "by_charge": {"+2": {"is_settled": false, "nearest_atoms_Å": {"Se": [2.72, 2.72, 2.73, 2.73, 2.73, 2.73], "Bi": [3.3, 3.3]}, "largest_move_of_a_host_atom_Å": 0.34, "the_cell's_moment_μB": 5, "moment_on_the_guest_μB": 4.52, "highest_filled_orbital": {"eV": -0.3, "percent_on_the_guest": 1}, "lowest_empty_orbital": {"eV": 1.37, "percent_on_the_guest": 1}}}}, "DD-RSH-CAM": {"moments_and_shares": "Hirshfeld's and Voronoi's, in our DFT code", "by_charge": {"+2": {"is_settled": false, "nearest_atoms_Å": {"Se": [2.73, 2.74, 2.75, 2.75, 2.75, 2.75], "Bi": [3.31, 3.31]}, "largest_move_of_a_host_atom_Å": 0.35, "the_cell's_moment_μB": 5, "moment_on_the_guest_μB": 4.66, "highest_filled_orbital": {"eV": -0.33, "percent_on_the_guest": 1}, "lowest_empty_orbital": {"eV": 1.28, "percent_on_the_guest": 1}}}}}, "structure": {"host": {"relaxed_in": "r²SCAN+rVV10", "relaxed_by": "our DFT code", "cell": {"a": 4.145, "c": 29.28}, "sites": [["Bi", "6c", 0, 0, 0.3994], ["Se", "3a", 0, 0, 0], ["Se", "6c", 0, 0, 0.2143]], "starting_structure": "a measured one from the Crystallography Open Database"}, "defect_in_r²SCAN+rVV10": {"supercell_vectors_Å": [[-10.362, 3.589, 0.0], [-4.145, -4.786, -9.76], [-6.217, -5.982, 9.76]], "the_16_nearest_atoms_from_the_guest_by_charge_Å": {"+2": [["Se", 1.96, 1.12, 1.47], ["Se", -1.96, -1.11, -1.47], ["Se", -1.96, 1.13, 1.48], ["Se", 1.96, -1.13, -1.49], ["Se", 0.02, -2.28, 1.46], ["Se", -0.02, 2.28, -1.47], ["Bi", 0.01, 0.0, 3.29], ["Bi", -0.02, 0.0, -3.3], ["Se", 4.16, 2.39, -1.35], ["Se", -4.16, -2.39, 1.35], ["Se", 0.03, -4.8, -1.36], ["Se", -0.03, 4.81, 1.36], ["Se", 4.17, -2.44, 1.38], ["Se", -4.17, 2.44, -1.39], ["Bi", 2.12, 3.57, -2.9], ["Bi", -2.13, -3.57, 2.9]]}}}, "notes": {"on all the methods": ["Charges from +5 to +1 were calculated, in a supercell of 50 atoms whose images lie 11.0 Å apart. There, at one mean-value k-point, away from Γ, VASP relaxed 113 defect structures with PBEsol, and then, with r²SCAN+rVV10, the best at each charge that the defect held. A relaxation stops, often at its first step in the second functional, once it is predicted to gain under 4 meV more in the first or 8 meV in the second (16 after its first step), and that gain is counted. One that runs out of steps may have up to 50 meV left. The size correction (after Kumagai and Oba) uses a static permittivity of 15 to 82 by axis. Of the structures in PBEsol, 72 began from random places, at charges of +4, +3 and +2, and three of these came to no usable end. An earlier best structure at each such charge was also relaxed further in PBEsol, towards a tolerance of 0.2 meV. Where PBEsol left other forms near the best there, the lowest few were relaxed in r²SCAN+rVV10 too. That stage found no clearly lower state that is counted. Since the first supercell's size can decide between close structures, one more of them, at a charge of +2, was relaxed in r²SCAN+rVV10 in a larger one too. No clearly lower state came of that.", "Only its likeliest places and some random ones were calculated, so a lower one may have been missed.", "A guest that takes a host atom's site, and leaves that atom between the others, can count as this defect too, but the search often misses such forms. The values aren't compared with those of the two as separate defects, which may cost less.", "Only the nearest neighbours are listed, so longer bonds may be left out.", "Every value leaves out spin–orbit coupling, which in r²SCAN+rVV10 narrows the host's gap by 0.55 eV (91%).", "The host was relaxed with its symmetry kept. On a coarser k-mesh that both codes took, VASP's gap with the supercell's PAW files differs from our DFT code's in HSE06 by +0.001 eV (+0.1%), and in DD-RSH-CAM by +0.022 eV (+3.0%).", "DD-RSH-CAM's share of exact exchange comes from the electronic permittivity in r²SCAN, and wasn't made self-consistent. Fitted to the screening in the random-phase approximation on r²SCAN's bands, its inverse range is 1.19 Å⁻¹.", "Spin–orbit coupling closes the host's gap in r²SCAN, or nearly does, and may invert its bands, so that gap's change may understate how far the edges move.", "The search can still miss a lower structure. In 91 settled defects of a random sample, twelve further random starting structures at each charge that they held lowered the least energy at some Fermi level by over 0.1 eV in 11, in r²SCAN's first supercell. The median of those falls was 0.4 eV (17% of the gap), and the largest 1.9 eV. Counting unstable charges too, 27 of 424 states fell by over 0.1 eV. This record's search had one more round than was tested there, and how often that still misses a structure wasn't measured.", "To scale any error here, 0.1 eV is 12% of this crystal's gap in HSE06. The tests and other runs of ours that the methods' notes cite mostly used earlier builds of the programs."], "on r²SCAN+rVV10": ["Aligned by the mean electrostatic potential, HSE06's valence-band top lies 0.17 eV below r²SCAN+rVV10's, and its conduction-band bottom 0.05 eV above r²SCAN+rVV10's, whose gap is 0.59 eV with the supercell's settings. Unless it is said below, a deep level stays put while those edges move, so its depth changes by that edge's shift.", "With r²SCAN+rVV10, VASP also relaxed the states that are stable or nearly so in a larger supercell, of 95 atoms whose images lie 14.3 Å apart, and corrected them likewise. That changed their energies by +0.22 eV at +3 and +0.11 eV at +2. In that cell they and the perfect crystal were last relaxed with four k-points in place of one, which by itself changed their energies by up to 0.02 eV. But at +3 the run with four can't be used, as it didn't finish, moved the far atoms too or brought one of the defect's levels into a band. So the energy there is less sure, and takes that change from the nearest charge that has its own. The results include those changes, while the structures are the first cell's. Any other charge takes the change of the nearest one that was repeated. Counting from the valence-band top, the first cell alone gave (+2/+1) not settled; (+1/0) not settled. A still larger cell might move the formation energy by up to as much again, either way.", "The level (+2/+1) isn't given: a further electron may well be held like the one before it, but this method can't show how deeply. It isn't known whether the defect can turn negative.", "At a charge of +2, with five unpaired electrons and 94% of the atoms' spin on one Mn, it has 6 Se at 2.70 Å.", "From its element at 0 K, whatever else that would form, it costs 1.26 eV less.", "Where Mn has a partly filled d or f shell, its levels are less sure, since r²SCAN misplaces such a shell.", "These further numbers aren't settled. By r²SCAN+rVV10's own states, at +5, +4, +3, +2 and +1, (+2/+1) lies 2.80 eV inside the conduction band. A level so far inside a band says little of the defect, since one of its two states is then far from the lowest at its charge.", "Whether a charge more negative than +1 is stable isn't known, since that turns on an energy that this method can't give.", "These numbers aren't settled, and are only for information. With the Fermi level at the valence-band top, the formation energy came out at 0.10 eV or less at a charge of +1 and 0.90 eV or less at 0. A bound isn't a run's energy, but that of the next charge with a weakly bound carrier added.", "With the Fermi level less than 0.35 eV above the valence-band top its energy is below zero, so it would form until it had pushed the Fermi level back.", "At a charge of +4, where it isn't stable, the last carriers may be the band's own, which only so small a cell holds near the defect.", "The chemical potentials rest on energies at 0 K in r²SCAN+rVV10, by our DFT code, of the elements, the host and any competing phases, each relaxed within its symmetry and searched for lower magnetic states in small cells. Those phases were picked from lists of known and predicted crystals by earlier calculations and learned potentials' estimates, so one may have been missed. Unmeasured cells that seem to be only the host with a little of the guest weren't counted."], "on HSE06": ["Our DFT code then relaxed the perfect cell and five of the defect's structures in HSE06, on the same lattice but without dispersion forces. The perfect cell's atoms moved by up to 0.03 Å, which gained 0.04 eV, and the defect's structures were given the same moves beforehand. The valence-band top and the gap of 0.84 eV are HSE06's by our DFT code for the crystal's own cell, whose atoms were relaxed likewise, but on a k-mesh and with its symmetry kept. That widened the gap by 0.03 eV.", "At each structure's end our DFT code searched for a lower electronic state, with the net spin free. The atoms were held in that search, so it can miss a state that is lower only once they have moved. At a charge of +1 it found a state 2.71 eV lower, with a net moment of 4.0 μB, which isn't counted, since a carrier is in a band or a wide orbital there, which gains too much by exchange with itself in so small a cell.", "With r²SCAN+rVV10, VASP also relaxed the states that are stable or nearly so in a larger supercell, of 95 atoms whose images lie 14.3 Å apart, and corrected them likewise. That changed their energies by +0.22 eV at +3 and +0.11 eV at +2. In that cell they and the perfect crystal were last relaxed with four k-points in place of one, which by itself changed their energies by up to 0.02 eV. But at +3 the run with four can't be used, as it didn't finish, moved the far atoms too or brought one of the defect's levels into a band. So the energy there is less sure, and takes that change from the nearest charge that has its own. HSE06 wasn't run in that cell, and its energies at those charges are given the same changes. Any other charge takes the change of the nearest one that was repeated.", "As the Fermi level rises through the gap, the defect's charge seems to go from +2 to +1, then 0. (+2/+1) isn't settled: at a charge of +1, a further electron may well be held like the one before it, but this method can't show by how much. (+1/0) isn't settled: at a charge of +1, a further electron may well be held like the one before it, but this method can't show by how much. It isn't known whether the defect can turn negative.", "Counting from the valence-band top, the study from r²SCAN+rVV10's energies, in HSE06's gap of 0.81 eV on r²SCAN's structure, has (+2/+1) not settled; (+1/0) not settled. Not all of that study's levels are settled.", "At a charge of +2, with five unpaired electrons and 90% of the atoms' spin on one Mn, it has 6 Se at 2.73 Å and 2 Bi at 3.30 Å.", "In HSE06 some of the charge is in a band at a charge of +4, so that state is left out.", "The defect's own relaxation in HSE06 gained 0.02 eV at +3, 0.01 eV at +2 and 0.05 eV at +1.", "Where Mn has a partly filled d or f shell, its levels are less sure, since its starting structures and spins come from semilocal functionals, and a hybrid too can misplace such a shell.", "These further numbers aren't settled. Another state at a charge of +1 isn't counted, since some of the charge is in a band. If it is counted, then by HSE06's own states, at +4, +3, +2 and +1, (+2/+1) lies 0.39 eV inside the conduction band. The energy of so spread an electron depends on the cell. At its one k-point, the perfect crystal's lowest empty level lies 0.55 eV above the conduction-band bottom, and the electron gains up to 0.09 eV by exchange with itself."], "on DD-RSH-CAM": ["Our DFT code then relaxed the perfect cell and five of the defect's structures in DD-RSH-CAM, on the same lattice but without dispersion forces. The perfect cell's atoms moved by up to 0.01 Å, which gained 0.01 eV, and the defect's structures were given the same moves beforehand. The valence-band top and the gap of 0.75 eV are DD-RSH-CAM's by our DFT code for the crystal's own cell, whose atoms were relaxed likewise, but on a k-mesh and with its symmetry kept. That widened the gap by 0.02 eV. DD-RSH-CAM's share of exact exchange falls from 100% at short range to 6% at long range, which is the inverse of the crystal's electronic permittivity, and is half way between at 0.4 Å.", "At each structure's end our DFT code searched for a lower electronic state, with the net spin free. The atoms were held in that search, so it can miss a state that is lower only once they have moved. At a charge of +1 it found a state 4.47 eV lower, with a net moment of 4.0 μB, which isn't counted, since a carrier is in a band or a wide orbital there, which gains too much by exchange with itself in so small a cell.", "With r²SCAN+rVV10, VASP also relaxed the states that are stable or nearly so in a larger supercell, of 95 atoms whose images lie 14.3 Å apart, and corrected them likewise. That changed their energies by +0.22 eV at +3 and +0.11 eV at +2. In that cell they and the perfect crystal were last relaxed with four k-points in place of one, which by itself changed their energies by up to 0.02 eV. But at +3 the run with four can't be used, as it didn't finish, moved the far atoms too or brought one of the defect's levels into a band. So the energy there is less sure, and takes that change from the nearest charge that has its own. DD-RSH-CAM wasn't run in that cell, and its energies at those charges are given the same changes. Any other charge takes the change of the nearest one that was repeated.", "As the Fermi level rises through the gap, the defect's charge seems to go from +2 to +1, then 0. (+2/+1) isn't settled: at a charge of +1, a further electron may well be held like the one before it, but this method can't show by how much. (+1/0) isn't settled: at a charge of +1, a further electron may well be held like the one before it, but this method can't show by how much. It isn't known whether the defect can turn negative.", "Counting from the valence-band top, the study from r²SCAN+rVV10's energies, in HSE06's gap of 0.8 eV, has (+2/+1) not settled; (+1/0) not settled. Not all of that study's levels are settled.", "At a charge of +2, with five unpaired electrons and 93% of the atoms' spin on one Mn, it has 6 Se at 2.74 Å and 2 Bi at 3.31 Å.", "In DD-RSH-CAM some of the charge is in a band at a charge of +4 and +3, so those are left out.", "The defect's own relaxation in DD-RSH-CAM gained 0.02 eV at +2 and 0.27 eV at +1.", "Where Mn has a partly filled d or f shell, its levels are less sure, since its starting structures and spins come from semilocal functionals, and a hybrid too can misplace such a shell.", "These further numbers aren't settled. Another state at a charge of +1 isn't counted, since some of the charge is in a band. If it is counted, then by DD-RSH-CAM's own states, at +4, +3, +2 and +1, (+2/+1) lies 0.38 eV inside the conduction band. The energy of so spread an electron depends on the cell. At its one k-point, the perfect crystal's lowest empty level lies 0.55 eV above the conduction-band bottom, and the electron gains up to 0.11 eV by exchange with itself."]}, "run_times": ["HSE06 single point, with a search for lower states, in our DFT code (50 atoms): 756 s on 8 vCPUs (Intel Xeon).", "HSE06 relaxation, with a search for lower states, in our DFT code, 6 runs (50 to 51 atoms): 778 to 3,009 s each on 8 vCPUs (AMD EPYC, Intel Xeon).", "HSE06 band edges of the host in our DFT code, 2 runs (5 atoms): 11 to 29 s each on 16 vCPUs (AMD EPYC, Intel Xeon).", "HSE06 relaxation of the host's own cell in our DFT code (5 atoms): 45 s on 8 vCPUs (Intel Xeon).", "DD-RSH-CAM single point, with a search for lower states, in our DFT code (50 atoms): 324 s on 8 vCPUs (AMD EPYC).", "DD-RSH-CAM relaxation, with a search for lower states, in our DFT code, 6 runs (50 to 51 atoms): 803 to 3,800 s each on 8 vCPUs (AMD EPYC, Intel Xeon).", "DD-RSH-CAM band edges of the host in our DFT code, 2 runs (5 atoms): 11 to 12 s each on 16 vCPUs (AMD EPYC).", "DD-RSH-CAM relaxation of the host's own cell in our DFT code (5 atoms): 32 s on 8 vCPUs (AMD EPYC).", "HSE06 single point of a reference in our DFT code (29 atoms): 716 s on 8 vCPUs (AMD EPYC).", "r²SCAN+rVV10 single point, with a search for lower states, in our DFT code, 2 runs (50 to 51 atoms): 56 to 107 s each on 8 vCPUs (AMD EPYC).", "r²SCAN+rVV10 single point of a reference in our DFT code (29 atoms): 79 s on 8 vCPUs (AMD EPYC)."]}